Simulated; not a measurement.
{"formula": "Cr3SBr7", "space_group": "P3m1", "property": "magnetocrystalline anisotropy and orbital moments", "method": {"name": "r²SCAN with spin–orbit coupling, in the projected form, by second variation, without the spins' canting", "program": "dft", "known_error": "On insulators with first-row d³ or high-spin d⁵ ions in our tests, it missed the measured anisotropy by up to 0.35 meV per magnetic atom. On eight of those in the DFT code, second variation missed by up to 0.13 meV, which was half of that crystal's measured value, and gave the wrong sign for one with a tiny anisotropy. r²SCAN has no unique form for spins that can tilt. On 60 random magnets with small cells, in the DFT code but with older PAW data and coarser k-meshes, the spin–orbit part in its multicollinear form, which we trust less, differed from the projected form's by a median of 21%, and had the other sign for 6."}, "notes": ["The anisotropy is for 0 K, and includes the dipolar energy. We haven't tested the orbital moments against measurements.", "An element's sites are numbered as they come in the structure.", "The remaining notes are on the crystal's structure and ground state.", "In our tests on five chlorides and bromides, the gap in r²SCAN with a U was up to 1.5 eV too narrow.", "r²SCAN+U+rVV10 can choose the wrong magnetic order, or give one to a crystal that really has none."], "caution": "Some of these results are doubtful; see the notes after them.", "values": {"anisotropy_constant_MJ_per_m3": 0.03, "anisotropy_energy_meV_per_magnetic_atom": 0.017, "easy_axis": "c", "direction_is_clear_of_the_known_error": false, "spin_magnetisation_T": 0.38, "orbital_moments_μB": {"spins along c": {"Cr": 0.008, "Br2": 0.006, "Br3": 0.004}, "spins along a": {"Cr": 0.007, "Br2": 0.004, "Br3": 0.005}}}, "structure": {"cell": {"a": 7.228, "c": 6.043}, "sites": [["Cr", "3d", 0.1611, 0.8389, 0], ["S", "1a", 0, 0, 0.2031], ["Br", "1b", "1/3", "2/3", 0.7552], ["Br", "3d", 0.4972, 0.5028, 0.2317], ["Br", "3d", 0.8371, 0.1629, 0.7557]], "relaxed_in": "r²SCAN+U+rVV10 (U = 1 eV on Cr)", "starting_structure": "a calculated one, made by putting other elements into a structure from the Materials Project or the Crystallography Open Database and relaxing it with the learned potential PET-OMat"}, "ground_state": {"method": "r²SCAN+U+rVV10", "program": "dft", "energy_above_hull_meV_per_atom": 24, "magnetic_order": "ferromagnetic"}, "notes_on_the_results": {"notes": ["Spin–orbit coupling is added to the collinear state by second variation. In r²SCAN the spin moments within atomic spheres are Cr 2.79, S −0.14, Br2 −0.04, Br3 −0.04 μB. This calculation leaves out the U, so its moments and gap differ from the ground state's. Without spin–orbit coupling, and on a rough k-mesh, the gap is about 1.7 eV.", "The easy axis comes out as c. Spins at right angles to it, along a, cost 0.0169 meV per magnetic atom more, so K = 0.0297 MJ/m³, to within about 0.0002 from the k-points and their smearing. K is less than semilocal functionals usually miss by in an insulator, so which direction is easier isn't settled.", "In meV per magnetic atom, the energy along a less that along c is made of +0.044 from spin–orbit coupling in second variation and −0.027 from the dipolar fields between the atoms (without a sample's shape). Half the change in each element's spin–orbit energy is Cr +0.018, S +0.000, Br +0.025. That splits what two elements cause together equally between them, and would add up to the first part if second order were exact.", "Orbital moments are means over a site's atoms, projected on orthogonalised (Löwdin) atomic orbitals, in second variation, and positive where parallel to the atom's spin.", "The anisotropy field 2|K|/M would be 0.195 T and the hardness 0.50, but no field, magnetic hardness or energy product is given as a value, since K's sign isn't settled.", "The dipolar part is summed over the spin density of the run without spin–orbit coupling. It leaves out each atom's field on itself, taking an atom to be all the points that lie nearest to it. With touching spheres as the atoms, it would be −0.026 meV per magnetic atom, in place of −0.027.", "In its projected form, r²SCAN sees the spin density only along the direction that is being tested, so a tilt of the spins away from that direction has no exchange field. Symmetry lets the spins cant when they lie along some of these directions. The projected form leaves out the energy of that canting, which can exceed the whole anisotropy, and reverse its sign. Second variation in the multicollinear form, which includes canting but can also give an ion a false anisotropy, above all one of spin ½, would make the whole energy along a less that along c +0.0076 meV per magnetic atom, in place of +0.0169.", "The finest k-mesh has 384 points, with a smearing of 0.05 eV. The directions are compared by their free energies at that smearing. The PAW data and the cutoff, of 528 eV, are the defaults of the DFT code."]}, "run_times": {"this_property": ["r²SCAN single point (11 atoms, 48 k-points, spin-polarised): 20 s on 4 vCPUs (Intel Xeon).", "NumPy and SciPy, dipolar sum over the spin density: 11 s on 4 vCPUs (Intel Xeon).", "r²SCAN single point with force-theorem magnetic anisotropy, continued from the converged state, 3 runs (11 atoms, 48 k-points, spin-polarised): from 50 s to 2.5 min (384-point k-mesh for the non-self-consistent bands) on 4 vCPUs (Intel Xeon), summing to 5.2 min.", "Together these used 23 vCPU-minutes."]}}